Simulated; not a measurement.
{"formula": "HfTa14Nb", "space_group": "Cmmm", "property": "optical response and colour of a metal", "method": {"name": "r²SCAN", "program": "dft", "known_error": "In our tests on 21 metals, its reflectance near 633 nm missed the measured one by 4 percentage points in the median, but by 19 to 28 in copper, TiN and AuAl₂, and in an earlier test by 38 in VN."}, "notes": ["The spectrum is that of independent particles, without local fields or spin–orbit coupling. The free electrons' damping isn't calculated, but taken as 0.1 eV. The transitions between bands are smeared by 0.1 eV, and their lifetimes, which would smooth peaks and dips, are left out.", "A reflectance is a flat surface's at normal incidence, and the colour is that of its mirror reflection in daylight. They and ε are means over polarisations. The film is free-standing and has that mean ε, and the sunlight is AM1.5G. The sphere is far smaller than the wavelength, and a value for a range is a mean over photon energy. The dip is the lowest clear local minimum from 390 to 750 nm, and its place is only rough.", "The lowest plasmon is taken as the first energy at which ε₁ rises through zero with an ε₂ under 2, or under 5 if that zero is sharp. The strongest peak of energy loss can lie far higher. Over 8 eV ε₁ often grazes zero, so the plasmon can be many eV wide, and another zero could have counted. Its energy hasn't been tested against measurement."], "structure": {"cell": {"a": 6.637, "b": 9.391, "c": 9.365}, "sites": [["Hf", "2a", 0, 0, 0], ["Ta", "2c", 0.5, 0, 0.5], ["Ta", "2d", 0, 0, 0.5], ["Ta", "4e", 0.25, 0.25, 0], ["Ta", "4f", 0.25, 0.25, 0.5], ["Ta", "8n", 0, 0.2458, 0.2507], ["Ta", "8o", 0.257, 0, 0.2542], ["Nb", "2b", 0.5, 0, 0]], "relaxed_in": "r²SCAN", "starting_structure": "a calculated one from the Alexandria database"}, "values": {"unscreened_plasma_energy_of_free_electrons_eV": 6.55, "least_unscreened_plasma_energy_over_polarisations_eV": 6.04, "polarisation_of_plasmon_and_onset": "along a", "lowest_plasmon_eV": 21.47, "interband_onset_eV": null, "reflectance_percent": {"450 nm": 40, "550 nm": 35, "633 nm": 61, "650 nm": 66}, "permittivity_at_633_nm": {"ε1": -6.0, "ε2": 6.5}, "dip_in_reflectance": {"wavelength_nm": 530, "reflectance_percent": 35}, "interband_ε2": {"0.5 eV": 66, "0.75 eV": 20, "1 eV": 12, "1.25 eV": 10, "1.5 eV": 8.6, "2 eV": 6.0, "3 eV": 14, "5 eV": 15}, "plasmonic_quality_−ε1/ε2_at_633_nm": 0.92, "colour_CIELAB": {"L*": 70, "a*": 17, "b*": 0, "C*": 17}, "sunlight_absorbed_by_an_opaque_piece_percent": 31, "daylight_through_a_10_nm_film_percent": 47, "width_of_hyperbolic_range_eV": 0.0, "absorption_of_a_small_sphere_in_water_um2_per_um3": {"400 to 700 nm": 20, "700 to 1350 nm": 3.2}, "mean_interband_ε2_from_800_to_2500_nm": 18}, "ground_state": {"method": "r²SCAN", "program": "dft", "energy_above_hull_meV_per_atom": 39, "magnetic_order": "none"}, "notes_on_the_results": {"notes": ["The free electrons' plasma energy is 6.55 eV (7.3 along a, 6.2 along b and 6.0 along c). The plasmon is given for light polarised along a, where the crystal conducts best. That polarisation's ε₁ first rises through zero at 2.18 eV, but with an ε₂ of 7.2 that is too damped to count as a plasmon. The lowest zero that is sharp, or has little loss, is the plasmon at 21.47 eV.", "Up to 8 eV, the mean ε₂ of the transitions between bands has local peaks of 15 at 3.4 eV and 21 at 5.5 eV. For light polarised along a, the ε₂ of the transitions between bands is already over 1 at 0.3 eV, the lowest energy that is looked at, so no onset is given. A clear window, in which it stays under 1 just above the plasmon, is looked for only where the plasmon lies under 5 eV.", "At 633 nm, depending on the polarisation, it reflects 59% along a, 62% along b and 62% along c, a contrast of 3 points.", "Between 0.5 and 5 eV, a small sphere of it in water absorbs with its most prominent peak at 2.05 eV, where its cross-section for each volume is 33 μm² per μm³ and ε is −3.7 + 6.5i for the polarisation that absorbs most. The sphere's plasmon needs ε₁ near −3.5 and a small ε₂."]}, "run_times": {"this_property": ["r²SCAN single point with independent-particle optics (16 atoms, 240 k-points, 120-point k-mesh for the optics, 282 bands, k·p interpolation between the k-points): 2.4 min on 16 vCPUs (Intel Xeon)."]}}